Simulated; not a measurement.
{"material": "amorphous SiO₂/largely crystalline HfO₂ with an oxide layer of 75% Ta and 25% Zr", "family": "dipole layers between amorphous silica and largely crystalline hafnia", "design": {"dopant": "Zr", "codopant": "Ta", "share": 75}, "added_cations_1e14_per_cm2": {"Ta": 5.44, "Zr": 1.81}, "method": "Learned potentials made this structure. NEP89 quenched the two films, and PET-MAD relaxed them, and then, with every mass set to 25 u, melted the middle of the stack at 5000 K, held it at 3200 K for 4.5 ps, cooled it to 1400 K in 9 ps and then to 100 K, and relaxed it. r²SCAN at 500 eV (PAW, Γ point, dipole correction) then relaxed it for up to 12 steps, towards 0.12 eV/Å. Atoms tagged 0 stayed where the potentials put them, and those tagged 2 moved as one body. The undoped stacks' and crystalline oxides' values were calculated beforehand in the DFT code, with the same PAW files. A threshold shift is the vacuum step of a blank, which is the same stack with a layer of HfO₂, less this stack's.", "check_against_measurements": "This method missed its check: for six elements, differences between mean shifts were 0.32 V off, where 0.25 was allowed and predicting no change gives 0.44. That supports a large change's direction, and not its size. The other quantities are unchecked. No measured shift was compared for Zr.", "limits": "There is no silicon channel, gate metal or fixed charge, and the layer was put at the interface by hand. The potentials have no explicit long-range electrostatics. PET-MAD's energies favour large dipoles more than r²SCAN's do, so it probably exaggerates differences between layers. The slab's free faces can set its gap. The melt's height is fixed by an assumed volume for each oxide, which the added thickness mostly repeats.", "note": "This is one small glass. Its step scatters from glass to glass by 0.6 to 1.2 V, depending on the layer, so only the mean of many is a prediction. A state's shares are as the DFT code divides it among the atoms, and another division would give other shares.", "zero_of_the_shifts": "The blank only adds HfO₂ to HfO₂, which should shift nothing, yet its vacuum step lies 0.26 ± 0.05 V from that of the stack with no layer, for an unknown cause. So the zero of these shifts is unsure by about that much, and those from the blank were mostly more negative than the measured ones. This layer's mean shift is negative from the blank and positive from the stack with no layer, so the calculation doesn't show which way it moves a threshold.", "threshold_shift_of_all_cells_V": {"mean": -0.092, "standard_error": 0.071, "cells": 126, "mean_from_the_stack_with_no_layer": 0.18}, "r2SCAN": {"vacuum_step_hafnia_less_silica_eV": -1.536, "slab_gap_eV": 4.087, "highest_filled_state_shares": {"O": 0.94, "Si": 0.0, "Hf": 0.05, "Ta": 0.01, "Zr": 0.0}, "lowest_empty_state_shares": {"O": 0.35, "Si": 0.0, "Hf": 0.04, "Ta": 0.51, "Zr": 0.1}, "threshold_shift_V": -0.087, "largest_force_left_eV_per_angstrom": 0.101, "dopants": {"Ta": {"effective_coordination_number": 4.77, "oxygen_bond_angstrom": 1.932, "share_of_its_oxygens_on_Si": 0.23, "share_of_its_oxygens_on_Hf": 0.5}, "Zr": {"effective_coordination_number": 5.13, "oxygen_bond_angstrom": 2.078, "share_of_its_oxygens_on_Si": 0.09, "share_of_its_oxygens_on_Hf": 0.82}}, "Si_O_Si_bridges": 44, "oxygens_on_one_Si": 8, "O_O_bonds": 0}, "structure_from_the_learned_potentials": {"cell_angstrom": [10.5, 10.5, 30.0], "elements": "O Si O Si O O O Si Si Si Si O O O O O O O Si O O O O O O O O Si Si O O O Si Si Si Si O O O O O Si O Si Si O O Si O O O Si Si Si O O Si O O O O O O O O O O Si Si O O Si O O O O Hf O Hf O Hf O O O O O O O Hf O O O O Hf O Hf Hf Hf Hf Hf O O O O O O O O Hf Hf O O O O O O O O Hf Hf O O Hf O Hf O O Hf O Hf O Hf O O Hf O Hf O Hf Hf O Hf O O O O O O O Ta O O O Zr O O Ta O O Ta O Ta O O Ta O O Zr O O Ta", "tags": "111000110111011110001100110111010010110011110001111000000001000001000001122112111111121221121221221122221211112111222112122222222112112122121122111111111111111111111111111", "positions_angstrom": [[0.732, 5.052, 12.097], [1.738, 1.442, 14.34], [6.209, 2.61, 9.848], [8.991, 2.382, 6.578], [5.299, 9.043, 7.477], [9.316, 6.219, 5.492], [2.251, 1.094, 15.88], [7.914, 0.951, 11.768], [4.609, 7.704, 8.06], [4.537, 7.706, 12.789], [5.345, 2.092, 11.168], [1.958, 0.029, 10.706], [9.418, 9.768, 7.84], [8.136, 2.321, 12.632], [7.303, 5.812, 10.372], [3.836, 6.426, 12.063], [4.155, 5.244, 9.853], [3.86, 3.095, 8.366], [1.38, 1.75, 6.937], [6.755, 5.609, 5.485], [2.441, 6.056, 14.535], [4.34, 7.738, 9.672], [10.026, 8.776, 5.491], [5.055, 3.831, 6.226], [5.477, 3.12, 12.401], [8.475, 1.28, 10.269], [8.08, 2.36, 7.932], [3.512, 6.597, 10.499], [0.845, 5.346, 10.46], [8.752, 7.502, 11.998], [10.437, 7.407, 7.69], [6.264, 0.764, 11.641], [5.292, 5.45, 6.158], [2.692, 6.386, 6.509], [2.785, 1.01, 9.7], [8.342, 5.941, 9.118], [6.094, 7.625, 12.221], [9.871, 5.549, 9.786], [0.071, 2.704, 6.85], [8.96, 0.892, 5.874], [1.767, 4.156, 9.798], [2.111, 9.77, 12.145], [1.879, 6.642, 10.3], [9.677, 8.846, 11.715], [9.948, 10.167, 6.341], [8.339, 5.241, 7.677], [8.464, 3.611, 5.659], [7.358, 1.662, 9.173], [8.748, 10.113, 12.192], [2.173, 2.972, 13.895], [7.81, 8.118, 18.479], [4.161, 2.634, 6.843], [5.199, 0.071, 7.992], [8.218, 5.172, 6.058], [0.951, 0.298, 6.339], [2.693, 2.35, 6.172], [10.4, 7.28, 6.059], [2.547, 5.174, 7.602], [3.906, 0.121, 8.97], [10.117, 8.816, 10.145], [8.208, 7.57, 8.959], [5.4, 6.366, 7.525], [3.919, 6.022, 5.475], [6.625, 0.3, 8.7], [1.715, 1.569, 8.5], [3.76, 1.89, 10.746], [4.995, 1.237, 6.866], [9.597, 8.398, 8.69], [3.162, 4.442, 8.93], [3.12, 7.67, 7.403], [1.366, 6.71, 5.657], [7.353, 6.606, 11.847], [4.164, 2.693, 16.846], [1.803, 9.686, 24.521], [1.804, 6.188, 24.525], [4.537, 5.99, 16.828], [3.805, 4.379, 20.392], [1.802, 2.685, 24.521], [1.296, 9.589, 19.172], [0.157, 6.178, 20.8], [3.719, 0.966, 20.48], [5.336, 6.222, 20.796], [5.377, 4.388, 18.926], [5.292, 7.99, 18.893], [6.074, 10.477, 16.953], [4.208, 4.438, 22.512], [8.074, 6.103, 20.222], [9.458, 4.443, 22.51], [2.954, 7.936, 24.097], [2.562, 4.636, 18.715], [0.04, 9.685, 20.828], [9.462, 7.935, 22.512], [2.335, 0.396, 13.292], [2.95, 0.936, 24.094], [6.729, 0.938, 22.708], [9.561, 4.431, 20.373], [0.368, 9.686, 22.992], [5.619, 6.187, 22.996], [3.909, 7.923, 20.45], [9.114, 7.908, 20.433], [9.455, 0.942, 22.509], [1.483, 4.438, 22.707], [9.494, 9.69, 24.46], [9.492, 2.69, 24.461], [7.215, 5.284, 17.388], [9.496, 6.187, 24.467], [9.187, 2.318, 16.799], [8.154, 4.085, 14.988], [9.29, 1.005, 20.314], [9.096, 4.732, 16.543], [6.733, 4.439, 22.706], [5.562, 4.132, 14.902], [10.499, 2.687, 20.861], [2.726, 9.699, 20.724], [4.204, 0.937, 22.511], [7.055, 6.187, 24.524], [4.245, 9.688, 24.469], [0.673, 9.432, 17.031], [6.447, 2.56, 19.29], [8.2, 0.938, 24.093], [2.805, 2.676, 20.558], [4.245, 6.185, 24.465], [8.204, 7.937, 24.096], [1.488, 7.937, 22.705], [2.951, 4.435, 24.095], [7.052, 2.689, 24.522], [6.735, 7.936, 22.707], [5.615, 2.689, 22.995], [7.054, 9.686, 24.522], [6.497, 9.722, 19.154], [9.334, 6.696, 16.166], [5.616, 9.686, 22.996], [8.832, 10.229, 16.302], [5.328, 9.672, 20.842], [0.365, 2.688, 22.992], [10.271, 4.943, 18.49], [8.202, 4.438, 24.095], [1.479, 0.937, 22.705], [0.12, 0.853, 16.586], [0.367, 6.188, 22.996], [5.316, 2.67, 20.919], [6.475, 6.308, 18.998], [4.21, 7.943, 22.514], [4.242, 2.687, 24.464], [7.304, 5.312, 12.83], [4.461, 7.622, 14.388], [5.112, 0.949, 18.964], [3.559, 8.976, 16.528], [6.676, 2.809, 17.264], [1.501, 6.108, 18.905], [1.821, 6.597, 17.036], [2.765, 6.147, 20.614], [2.436, 7.898, 19.021], [3.938, 0.518, 17.023], [8.034, 9.64, 20.544], [10.485, 0.736, 18.752], [1.406, 4.698, 13.862], [7.712, 0.923, 18.844], [0.166, 1.276, 14.61], [7.504, 1.217, 16.416], [10.392, 7.894, 18.878], [7.005, 3.574, 13.58], [3.504, 8.898, 12.246], [8.111, 3.001, 20.224], [5.298, 4.138, 16.698], [6.896, 1.704, 14.804], [0.216, 4.522, 15.187], [9.422, 8.347, 17.098], [0.681, 8.964, 12.416], [2.698, 0.472, 18.539], [3.362, 7.187, 15.982]]}, "structure_after_r2SCAN": {"cell_angstrom": [10.5, 10.5, 30.0], "elements": "O Si O Si O O O Si Si Si Si O O O O O O O Si O O O O O O O O Si Si O O O Si Si Si Si O O O O O Si O Si Si O O Si O O O Si Si Si O O Si O O O O O O O O O O Si Si O O Si O O O O Hf O Hf O Hf O O O O O O O Hf O O O O Hf O Hf Hf Hf Hf Hf O O O O O O O O Hf Hf O O O O O O O O Hf Hf O O Hf O Hf O O Hf O Hf O Hf O O Hf O Hf O Hf Hf O Hf O O O O O O O Ta O O O Zr O O Ta O O Ta O Ta O O Ta O O Zr O O Ta", "tags": "111000110111011110001100110111010010110011110001111000000001000001000001122112111111121221121221221122221211112111222112122222222112112122121122111111111111111111111111111", "positions_angstrom": [[0.685, 5.112, 12.065], [1.661, 1.553, 14.25], [6.182, 2.609, 9.807], [8.991, 2.382, 6.578], [5.299, 9.043, 7.477], [9.316, 6.219, 5.492], [2.146, 1.209, 15.792], [7.894, 0.995, 11.762], [4.609, 7.704, 8.06], [4.514, 7.78, 12.742], [5.322, 2.113, 11.132], [1.918, 0.044, 10.674], [9.418, 9.768, 7.84], [8.108, 2.385, 12.588], [7.287, 5.832, 10.356], [3.808, 6.488, 12.046], [4.148, 5.25, 9.857], [3.86, 3.095, 8.366], [1.38, 1.75, 6.937], [6.755, 5.609, 5.485], [2.409, 6.153, 14.469], [4.341, 7.744, 9.666], [10.026, 8.776, 5.491], [5.055, 3.831, 6.226], [5.437, 3.186, 12.322], [8.459, 1.302, 10.265], [8.08, 2.36, 7.932], [3.499, 6.609, 10.478], [0.838, 5.36, 10.434], [8.716, 7.555, 11.984], [10.437, 7.407, 7.69], [6.245, 0.802, 11.634], [5.292, 5.45, 6.158], [2.692, 6.386, 6.509], [2.776, 1.011, 9.687], [8.342, 5.941, 9.118], [6.063, 7.69, 12.156], [9.865, 5.56, 9.768], [0.071, 2.704, 6.85], [8.96, 0.892, 5.874], [1.765, 4.162, 9.799], [2.072, 9.819, 12.121], [1.872, 6.653, 10.261], [9.652, 8.889, 11.707], [9.948, 10.167, 6.341], [8.339, 5.241, 7.677], [8.464, 3.611, 5.659], [7.349, 1.665, 9.161], [8.731, 10.159, 12.194], [2.146, 3.068, 13.822], [7.676, 8.224, 18.34], [4.161, 2.634, 6.843], [5.199, 0.071, 7.992], [8.218, 5.172, 6.058], [0.951, 0.298, 6.339], [2.693, 2.35, 6.172], [10.4, 7.28, 6.059], [2.547, 5.174, 7.602], [3.906, 0.121, 8.97], [10.108, 8.828, 10.145], [8.208, 7.57, 8.959], [5.4, 6.366, 7.525], [3.919, 6.022, 5.475], [6.625, 0.3, 8.7], [1.715, 1.569, 8.5], [3.738, 1.893, 10.732], [4.995, 1.237, 6.866], [9.597, 8.398, 8.69], [3.162, 4.442, 8.93], [3.12, 7.67, 7.403], [1.366, 6.71, 5.657], [7.322, 6.667, 11.804], [4.07, 2.811, 16.721], [1.596, 9.788, 24.381], [1.597, 6.291, 24.386], [4.462, 6.129, 16.772], [3.643, 4.472, 20.241], [1.594, 2.788, 24.382], [1.152, 9.69, 19.042], [-0.029, 6.302, 20.678], [3.556, 1.067, 20.333], [5.159, 6.328, 20.652], [5.25, 4.49, 18.806], [5.152, 8.105, 18.765], [5.965, 10.578, 16.832], [4.001, 4.541, 22.372], [7.916, 6.201, 20.066], [9.25, 4.546, 22.371], [2.747, 8.039, 23.957], [2.444, 4.734, 18.551], [-0.138, 9.776, 20.687], [9.254, 8.038, 22.372], [2.274, 0.476, 13.239], [2.743, 1.039, 23.954], [6.522, 1.041, 22.568], [9.399, 4.546, 20.244], [0.161, 9.789, 22.852], [5.412, 6.29, 22.856], [3.754, 8.033, 20.309], [8.962, 8.013, 20.281], [9.247, 1.045, 22.369], [1.276, 4.541, 22.567], [9.287, 9.793, 24.32], [9.285, 2.793, 24.322], [7.095, 5.369, 17.26], [9.289, 6.29, 24.328], [9.075, 2.412, 16.704], [8.1, 4.143, 14.905], [9.139, 1.117, 20.169], [9.008, 4.833, 16.444], [6.526, 4.542, 22.566], [5.494, 4.269, 14.791], [10.323, 2.792, 20.726], [2.55, 9.802, 20.603], [3.997, 1.04, 22.372], [6.848, 6.29, 24.385], [4.038, 9.791, 24.33], [0.54, 9.539, 16.896], [6.288, 2.66, 19.154], [7.992, 1.041, 23.954], [2.638, 2.778, 20.406], [4.038, 6.288, 24.325], [7.997, 8.04, 23.956], [1.281, 8.04, 22.566], [2.743, 4.538, 23.956], [6.845, 2.792, 24.383], [6.528, 8.039, 22.568], [5.408, 2.792, 22.856], [6.847, 9.789, 24.382], [6.354, 9.82, 19.024], [9.224, 6.786, 16.053], [5.409, 9.789, 22.857], [8.72, 10.351, 16.161], [5.149, 9.785, 20.704], [0.158, 2.791, 22.853], [10.15, 5.047, 18.375], [7.995, 4.541, 23.955], [1.272, 1.04, 22.565], [0.01, 0.968, 16.468], [0.16, 6.291, 22.856], [5.14, 2.764, 20.778], [6.32, 6.41, 18.851], [4.003, 8.046, 22.375], [4.035, 2.79, 24.324], [7.268, 5.394, 12.799], [4.455, 7.717, 14.342], [4.972, 1.042, 18.829], [3.45, 9.104, 16.413], [6.555, 2.914, 17.149], [1.379, 6.206, 18.758], [1.719, 6.708, 16.911], [2.584, 6.242, 20.469], [2.302, 8.009, 18.884], [3.833, 0.646, 16.91], [7.861, 9.736, 20.413], [10.352, 0.836, 18.631], [1.361, 4.785, 13.824], [7.572, 1.03, 18.718], [0.083, 1.417, 14.492], [7.391, 1.321, 16.312], [10.249, 7.996, 18.728], [6.95, 3.646, 13.501], [3.47, 8.966, 12.219], [7.956, 3.132, 20.053], [5.204, 4.267, 16.578], [6.772, 1.808, 14.703], [0.153, 4.614, 15.135], [9.283, 8.459, 16.942], [0.651, 9.005, 12.421], [2.562, 0.568, 18.41], [3.291, 7.306, 15.891]]}, "run_times": ["melt and quench of 2 cells with the learned potential PET-MAD, 64 runs (171 atoms): 2,105 to 7,622 s each on 4 vCPUs (AMD EPYC, Intel Xeon).", "r²SCAN relaxation, 127 runs (171 atoms): 131 to 678 s each on 16 vCPUs (AMD EPYC, Intel Xeon).", "HSE06 single point, 4 runs (171 atoms): 549 to 724 s each on 16 vCPUs (AMD EPYC)."]}